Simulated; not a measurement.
{"formula": "Ru3GaAl2", "space_group": "Cmmm", "property": "electric field gradients and quadrupole couplings", "method": {"name": "r²SCAN", "program": "dft", "known_error": "In our tests on 74 crystals, 83 quadrupole couplings of various elements lay typically 10% from the measured ones, and within 25% four times in five, though small ones can be far off."}, "notes": ["The gradients are for atoms at rest. Vzz is the tensor's principal value of largest size. A coupling is the size of eQVzz/h, for the isotope's tabulated quadrupole moment Q (Stone, IAEA, INDC(NDS)-0833, 2021). A site's number counts its element's sites in the structure's order."], "caution": "Some of these results are doubtful; see the notes after them.", "structure": {"cell": {"a": 4.221, "b": 12.676, "c": 2.989}, "sites": [["Ru", "2a", 0, 0, 0], ["Ru", "4i", 0, 0.3343, 0], ["Ga", "2c", 0.5, 0, 0.5], ["Al", "4j", 0, 0.1686, 0.5]], "relaxed_in": "r²SCAN", "starting_structure": "a calculated one from the Alexandria database"}, "values": {"sites": {"Ru1": {"Vzz_1e21_V_per_m2": -1.47, "asymmetry": 0.25, "isotope": "101Ru", "quadrupole_coupling_size_MHz": 16.4, "highest_NQR_line_MHz": 4.85}, "Ru2": {"Vzz_1e21_V_per_m2": 0.54, "asymmetry": 0.69, "isotope": "101Ru", "quadrupole_coupling_size_MHz": 6.01, "highest_NQR_line_MHz": 1.68}, "Ga": {"Vzz_1e21_V_per_m2": 0.79, "asymmetry": 0.25, "isotope": "69Ga", "quadrupole_coupling_size_MHz": 3.25, "highest_NQR_line_MHz": 1.64}, "Al": {"Vzz_1e21_V_per_m2": -0.14, "asymmetry": 0.03, "Vzz_axis": "along c", "isotope": "27Al", "quadrupole_coupling_size_MHz": 0.49, "highest_NQR_line_MHz": 0.147}}}, "ground_state": {"method": "r²SCAN", "program": "dft", "energy_above_hull_meV_per_atom": 0, "magnetic_order": "none"}, "notes_on_the_results": {"notes": ["By Löwdin's projections, Al's p orbital along the axis of Vzz holds 0.71 electrons, and the two across it 0.70 each on average. These counts move charge from anions to cations, so they compare only between sites with like neighbours, and to about 0.03 electron. In our tests an imbalance of under 0.2 electron followed the gradient poorly.", "At Ru1, Ru2 and Ga, a coarser mesh of k-points may change the gradient by up to a quarter, or by 0.04 × 10²¹ V/m² where it is small."]}, "run_times": {"this_property": ["r²SCAN single point with electric field gradients (6 atoms, 5,100 k-points): 13 s on 16 vCPUs (AMD EPYC).", "r²SCAN single point with electric field gradients (6 atoms, 2,304 k-points): 23 s on 4 vCPUs (AMD EPYC).", "r²SCAN single point (6 atoms, 1,080 k-points): 18 s on 4 vCPUs (AMD EPYC).", "Together these used 6.2 vCPU-minutes."]}}